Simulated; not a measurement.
{"formula": "CeOs2", "space_group": "P6_3/mmc", "property": "optical response and colour of a metal", "method": {"name": "r²SCAN", "program": "dft", "known_error": "In our tests on 21 metals, its reflectance near 633 nm missed the measured one by 4 percentage points in the median, but by 19 to 28 in copper, TiN and AuAl₂, and in an earlier test by 38 in VN."}, "notes": ["The spectrum is that of independent particles, without local fields or spin–orbit coupling. The free electrons' damping isn't calculated, but taken as 0.1 eV. The transitions between bands are smeared by 0.1 eV, and their lifetimes, which would smooth peaks and dips, are left out.", "A reflectance is a flat surface's at normal incidence, and the colour is that of its mirror reflection in daylight. They and ε are means over polarisations. The film is free-standing and has that mean ε, and the sunlight is AM1.5G. The sphere is far smaller than the wavelength, and a value for a range is a mean over photon energy.", "Correlation, which makes the electrons of a narrow f band heavier, is left out, so the real plasma energies are probably lower. r²SCAN misplaces the f levels of Ce, so the transitions from or to them are unreliable.", "The lowest plasmon is taken as the first energy at which ε₁ rises through zero with an ε₂ under 2, or under 5 if that zero is sharp. The strongest peak of energy loss can lie far higher. Over 8 eV ε₁ often grazes zero, so the plasmon can be many eV wide, and another zero could have counted. Its energy hasn't been tested against measurement.", "The remaining notes are on the crystal's structure and ground state.", "r²SCAN leaves the 4f electron of trivalent Ce at the Fermi level, which can make an insulator a metal. A partly filled 4f shell has several states in r²SCAN, and a calculation can end in one that is up to 0.1 eV per atom above the lowest."], "values": {"unscreened_plasma_energy_of_free_electrons_eV": 3.25, "least_unscreened_plasma_energy_over_polarisations_eV": 2.94, "polarisation_of_plasmon_and_onset": "along c", "lowest_plasmon_eV": 14.0, "interband_onset_eV": null, "reflectance_percent": {"450 nm": 60, "550 nm": 62, "633 nm": 62, "650 nm": 62}, "permittivity_at_633_nm": {"ε1": 0.29, "ε2": 34}, "interband_ε2": {"0.5 eV": 79, "0.75 eV": 77, "1 eV": 72, "1.25 eV": 53, "1.5 eV": 39, "2 eV": 34, "3 eV": 21, "5 eV": 12}, "colour_CIELAB": {"L*": 83, "a*": -1, "b*": 2, "C*": 2}, "sunlight_absorbed_by_an_opaque_piece_percent": 35, "daylight_through_a_10_nm_film_percent": 12, "width_of_hyperbolic_range_eV": 0.0, "absorption_of_a_small_sphere_in_water_um2_per_um3": {"400 to 700 nm": 9.8, "700 to 1350 nm": 3.1}, "mean_interband_ε2_from_800_to_2500_nm": 63}, "structure": {"cell": {"a": 5.301, "c": 8.985}, "sites": [["Ce", "4f", "1/3", "2/3", 0.0704], ["Os", "2a", 0, 0, 0], ["Os", "6h", 0.8297, 0.6594, 0.25]], "relaxed_in": "r²SCAN", "starting_structure": "a calculated one from the Materials Project"}, "ground_state": {"method": "r²SCAN", "program": "dft", "energy_above_hull_meV_per_atom": 0, "magnetic_order": "none"}, "notes_on_the_results": {"notes": ["The free electrons' plasma energy is 3.25 eV (2.9 across c and 3.8 along c). The plasmon is given for light polarised along c, where the crystal conducts best. That polarisation's ε₁ first rises through zero at 0.52 eV, but with an ε₂ of 69 that is too damped to count as a plasmon. The lowest zero that is sharp, or has little loss, is the plasmon at 14.00 eV.", "For light polarised along c, the ε₂ of the transitions between bands is already over 1 at 0.3 eV, the lowest energy that is looked at, so no onset is given. A clear window, in which it stays under 1 just above the plasmon, is looked for only where the plasmon lies under 5 eV.", "At 633 nm, by axis, ε is 1.7 + 38i across c and −2.5 + 27i along c. Depending on the polarisation, it reflects 63% across c and 60% along c, a contrast of 3 points.", "The absorption of a small sphere of it in water has no strong, clear peak between 0.5 and 5 eV, but rises to 44 μm² per μm³ by 5 eV. The sphere's plasmon needs ε₁ near −3.5 and a small ε₂.", "From 1.44 eV to 2.15 eV, ε₁ is negative for one polarisation and positive for another, and that is the widest of several such stretches. But to count as hyperbolic it has to be larger in size than ε₂ in both, and no such range is 0.05 eV wide. Within that stretch it comes nearest at 1.64 eV, where ε is 4.4 + 40i across c and −5.4 + 34i along c."]}, "run_times": {"this_property": ["r²SCAN single point with independent-particle optics (12 atoms, 320 k-points, 153 empty bands): 35 min on 4 vCPUs (AMD EPYC)."]}}